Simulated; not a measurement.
{"formula": "C17H10F5FeNO", "space_group": "P2_1", "property": "orbital make-up of the electronic states", "method": {"name": "r²SCAN+rVV10, with Löwdin's projections of the states", "program": "our DFT code", "known_error": "In our tests on 61 crystals, our DFT code and VASP agreed within 0.05 eV on a centre and 1 point on a share nine times in ten, but another choice of orbitals often changes a share by 10 to 60% of itself, and typically moves a centre by 0.1 eV, or by 0.3 for an early metal's d and 0.7 for a metal's p."}, "notes": ["Our DFT code projects the states on free atoms' orbitals, made orthogonal by Löwdin's method, and our own script averages over energy, so counts and shares are approximate.", "A shell's centre is the mean energy of the middle 80% of its filled states, over all its element's atoms, and its marks are the means around their 10% and 90% points. Its count includes its share of the bonds, so a formally empty shell has one too.", "Energies are from the valence-band top, and states are counted down to −12 eV. A shell may have gaps between its marks, so its centre is a mean and needn't be a level. Weight in a distant band can pull a mark far out, and the centre too.", "The shares of the highest filled and the lowest empty state are means over any states that are degenerate with them. Those within 0.3 eV can differ, since a flatter band nearby can outweigh that state.", "The rest of the states lies in shells that aren't named, such as most elements' outer s, or in no orbital, as between the atoms. Most metals' empty p shells aren't projected on, so their neighbours' counts and shares take in part of that weight."], "caution": "Some of these results are doubtful; see the notes after them.", "structure": {"cell": {"a": 5.988, "b": 9.833, "c": 11.564, "beta": 93.67}, "sites": [["N", "2a", 0.1455, 0.0011, 0.253], ["H", "2a", 0.0549, 0.0549, 0.6515], ["H", "2a", -0.0479, 0.3757, 0.1725], ["H", "2a", 0.1124, 0.586, 0.9086], ["H", "2a", 0.1301, 0.4079, 0.7649], ["H", "2a", 0.2625, 0.1209, 0.9773], ["H", "2a", 0.3468, 0.6786, 0.3703], ["H", "2a", 0.3938, 0.0736, 0.7893], ["H", "2a", 0.4261, 0.7602, -0.0029], ["H", "2a", 0.3573, 0.3873, 0.0864], ["H", "2a", 0.4454, 0.9424, 0.1807], ["Fe", "2a", 0.1565, 0.6287, 0.1472], ["C", "2a", 0.0693, 0.2861, 0.8832], ["C", "2a", 0.1096, 0.1789, 0.9643], ["C", "2a", 0.0905, 0.6596, 0.976], ["C", "2a", 0.0865, 0.534, 0.298], ["C", "2a", 0.1023, 0.1485, 0.4127], ["C", "2a", 0.09, 0.4388, 0.2051], ["C", "2a", 0.158, 0.8317, 0.1102], ["C", "2a", 0.1671, 0.2531, 0.4876], ["C", "2a", 0.2342, 0.1031, 0.3243], ["C", "2a", 0.2566, 0.7513, 0.0226], ["C", "2a", 0.2655, 0.931, 0.1848], ["C", "2a", 0.3, 0.5982, 0.31], ["C", "2a", 0.3062, 0.4443, 0.1599], ["C", "2a", 0.3719, 0.3164, 0.4775], ["C", "2a", 0.4366, 0.5433, 0.2246], ["C", "2a", 0.437, 0.1728, 0.3151], ["C", "2a", 0.4945, 0.7764, 0.6099], ["O", "2a", 0.2165, 0.34, 0.8125], ["F", "2a", 0.0947, 0.5891, 0.5741], ["F", "2a", 0.0329, 0.2939, 0.5683], ["F", "2a", 0.3008, 0.8398, 0.6224], ["F", "2a", 0.429, 0.6439, 0.7701], ["F", "2a", 0.44, 0.415, 0.5502]], "relaxed_in": "r²SCAN+rVV10", "starting_structure": "a measured one from the Crystallography Open Database"}, "values": {"filled_shells": {"N 2p": {"electrons_per_atom": 3.4, "centre_eV": -4.68, "lower_mark_eV": -9.1, "upper_mark_eV": -1.7}, "H 1s": {"electrons_per_atom": 0.6, "centre_eV": -7.21, "lower_mark_eV": -10.0, "upper_mark_eV": -4.4}, "Fe 3d": {"electrons_per_atom": 6.7, "centre_eV": -0.67, "lower_mark_eV": -3.7, "upper_mark_eV": 0.0}, "C 2p": {"electrons_per_atom": 2.6, "centre_eV": -5.86, "lower_mark_eV": -10.0, "upper_mark_eV": -1.8}, "O 2p": {"electrons_per_atom": 4.6, "centre_eV": -5.88, "lower_mark_eV": -10.2, "upper_mark_eV": -2.0}, "F 2p": {"electrons_per_atom": 5.0, "centre_eV": -7.4, "lower_mark_eV": -10.2, "upper_mark_eV": -4.7}}, "shares_within_0.3_eV_of_the_valence_band_top_percent": {"Fe 3d": 79, "C 2p": 17, "O 2p": 2, "N 2p": 1, "the rest": 1}, "shares_within_0.3_eV_of_the_conduction_band_bottom_percent": {"C 2p": 65, "Fe 3d": 16, "N 2p": 12, "F 2p": 3, "O 2p": 1, "the rest": 3}, "shares_of_the_highest_filled_state_percent": {"Fe 3d": 78, "C 2p": 16, "O 2p": 4, "N 2p": 1, "the rest": 1}, "shares_of_the_lowest_empty_state_percent": {"C 2p": 65, "Fe 3d": 17, "N 2p": 11, "F 2p": 3, "O 2p": 1, "the rest": 3}}, "ground_state": {"method": "r²SCAN+rVV10", "program": "our DFT code", "energy_above_hull_meV_per_atom": 418, "magnetic_order": "none"}, "notes_on_the_results": {"notes": ["What a shell has below the lowest energy that is counted, as in the 2s bands of N, O and F, is left out, so its count can be short. That limit may run through a band here, so the marks and centres of H 1s, O 2p and F 2p may depend on it.", "The remaining notes are on the crystal's structure and ground state.", "The crystal's relaxation moved far from the starting structure.", "Its volume ends 8% smaller than in the measured structure from which it began. The calculation leaves out thermal and zero-point expansion.", "In our tests on crystals of molecules, so narrow a gap in r²SCAN+rVV10 was typically 40 to 50% narrower than HSE06's."]}, "run_times": {"this_property": ["Our DFT code, r²SCAN+rVV10 single point with density of states (70 atoms, 45 k-points, 300-point k-mesh for the density of states): 5.5 min on 16 vCPUs (AMD EPYC)."]}}